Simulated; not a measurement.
{"formula": "Ba4PdP2", "space_group": "I-42d", "property": "lattice thermal conductivity", "of": {"temperature_K": 600}, "method": {"name": "the phonons' Boltzmann equation with three-phonon, four-phonon and isotope scattering, and wave-like tunnelling between branches, on forces from r²SCAN+rVV10", "program": "The DFT code, phono3py 4.13 and FourPhonon 1.3, with our own scripts for the force constants", "known_error": "In our test of r²SCAN near 300 K on 7 crystals with such strongly damped phonons, it was typically a factor of 1.4 from the measured value, and mostly too low."}, "notes": ["The crystal is taken as perfectly ordered, and any mixing of its elements on one kind of site, as in a solid solution, would usually lower the conductivity, and greatly if their masses differ widely.", "The conductivity is a mean over directions, for the perfect lattice as it is at 0 K, whether or not that survives to this temperature.", "The force constants were fitted to the forces in 100 randomly displaced supercells, with Born charges found by perturbation theory with r²SCAN.", "The strongest bonds set the cubic forces' share, which says little of a loosely held atom.", "The carriers' medians are weighted by the heat that each mode carries, and that of the free path needn't be the product of the other two. These medians follow whichever modes still carry the heat, so more scattering can raise them.", "Branches are counted from the lowest at each wavevector.", "The phonons' mesh has 686 wavevectors, and a listed mode's share of the heat is that of all its equivalent wavevectors together. The modes nearest Γ also stand for the longer waves that the mesh misses, so their shares, and those of the lowest frequencies, depend on the mesh. The four-phonon rates are sampled at random, so the lifetime and share of a mode that is scattered mostly that way can be far off.", "Tunnelling between branches is in the conductivity, and is left out of the shares of the heat and of the medians.", "Wavevectors q are in the reciprocal axes of the conventional cell."], "caution": "Some of these results are doubtful; see the notes after them.", "structure": {"cell": {"a": 9.713, "c": 9.706}, "sites": [["Ba", "16e", 0.0712, 0.1804, 0.3112], ["Pd", "4a", 0, 0, 0], ["P", "8d", 0.3744, 0.25, 0.125]], "relaxed_in": "r²SCAN+rVV10", "starting_structure": "a calculated one from the Alexandria database"}, "values": {"conductivity_W_per_m_K": 0.7, "conductivity_by_axis_W_per_m_K": {"a": 0.66, "b": 0.66, "c": 0.79}, "isotopically_pure_conductivity_W_per_m_K": 0.7, "conductivity_in_100_nm_grains_W_per_m_K": 0.61, "conductivity_by_axis_within_one_100_nm_grain_W_per_m_K": {"a": 0.57, "b": 0.57, "c": 0.69}, "frequency_below_which_heat_is_carried_in_100_nm_grains_cm-1": {"50%": 33, "90%": 89}, "percent_of_heat_by_the_lowest_three_branches_in_100_nm_grains": 72, "lattice_thermal_diffusivity_mm2_per_s": 0.56, "isochoric_heat_capacity_MJ_per_m3_K": 1.26, "heat_carriers": {"median_free_path_nm": 11, "median_speed_km_per_s": 1.6, "median_lifetime_ps": 6.1, "percent_of_heat_capacity_that_carries_half_the_heat": 1.0}, "frequency_below_which_heat_is_carried_cm-1": {"50%": 29, "90%": 81}, "percent_of_heat_by_frequency_cm-1": {"0 to 20": 26, "20 to 40": 45, "40 to 60": 13, "60 to 80": 5, "80 to 100": 4, "100 to 120": 3, "over 120": 4}, "percent_of_heat_by_branch": {"1": 26, "2": 27, "3": 23, "4": 3, "5": 2, "6": 1, "7 to 42": 18}, "modes_that_carry_the_most_heat": [{"branch": 3, "at": "q = (1/7, 0, 1/7)", "equivalent_wavevectors": 8, "frequency_cm-1": 23, "speed_km_per_s": 3.1, "lifetime_ps": 14, "percent_of_heat": 4.3}, {"branch": 3, "at": "q = (1/7, 0, 0)", "equivalent_wavevectors": 4, "frequency_cm-1": 18, "speed_km_per_s": 3.6, "lifetime_ps": 16, "percent_of_heat": 3.9}, {"branch": 2, "at": "q = (1/7, 0, 0)", "equivalent_wavevectors": 4, "frequency_cm-1": 8, "speed_km_per_s": 1.7, "lifetime_ps": 47, "percent_of_heat": 2.6}, {"branch": 3, "at": "q = (1/7, 1/7, 1/7)", "equivalent_wavevectors": 8, "frequency_cm-1": 26, "speed_km_per_s": 2.9, "lifetime_ps": 9.9, "percent_of_heat": 2.4}, {"branch": 2, "at": "q = (1/7, 0, 1/7)", "equivalent_wavevectors": 8, "frequency_cm-1": 15, "speed_km_per_s": 2.2, "lifetime_ps": 15, "percent_of_heat": 2.4}, {"branch": 1, "at": "q = (1/7, 0, 0)", "equivalent_wavevectors": 4, "frequency_cm-1": 8, "speed_km_per_s": 1.6, "lifetime_ps": 48, "percent_of_heat": 2.3}, {"branch": 3, "at": "q = (0, 0, 1/7)", "equivalent_wavevectors": 2, "frequency_cm-1": 17, "speed_km_per_s": 3.5, "lifetime_ps": 20, "percent_of_heat": 2.2}, {"branch": 1, "at": "q = (1/7, 0, 1/7)", "equivalent_wavevectors": 8, "frequency_cm-1": 11, "speed_km_per_s": 1.6, "lifetime_ps": 25, "percent_of_heat": 2.1}], "heat_capacity_weighted_anharmonic_linewidth_percent_of_frequency": 5.7, "cubic_forces_at_classical_thermal_displacements_percent_of_harmonic": 28, "four_phonon_percent_of_heat_carrying_phonons_scattering": 16, "tunnelling_percent_of_conductivity": 27}, "ground_state": {"method": "r²SCAN+rVV10", "program": "dft", "energy_above_hull_meV_per_atom": 0, "magnetic_order": "none"}, "notes_on_the_results": {"notes": ["The conductivity would be 15% higher without four-phonon scattering, and unchanged in the relaxation-time approximation.", "Our own correction for the longest sound waves, which phono3py's mesh samples poorly, gives 9% of the conductivity.", "The grains' walls are taken to scatter every phonon. The conductivity in grains includes 0.19 W/(m K) of tunnelling, which was calculated again with the walls' scattering added to the modes' widths. The values by axis within one grain include tunnelling.", "Tunnelling isn't calculated again for the mean values without four-phonon scattering and with one isotope of each element, but is held at 0.19 W/(m K).", "By the fitted force constants, the lowest optical mode at Γ is 42 cm⁻¹, moving the atoms mostly perpendicular to c, with 84% of its kinetic energy on Ba and 15% on Pd; and the lowest mode of the waves that double the cell, at q = (1/2, 0, 1/2), is 34 cm⁻¹, moving the atoms mostly perpendicular to c, with 78% of its kinetic energy on Ba and 20% on Pd. Under 40 cm⁻¹ the fit can be off by tens of cm⁻¹, and can hide a weak instability. A mode can be low because its atoms are heavy, so these shares needn't show which atom is held most loosely.", "At 600 K its phonons are strongly damped. Heat then also shifts their frequencies, which is left out, and can change the value by a third or more.", "A separate calculation of its harmonic spectrum, by frozen waves, found no imaginary mode at its own wavevectors.", "The remaining notes are on the crystal's structure and ground state.", "At its size, the gap in r²SCAN+rVV10 is typically 20 to 40% too narrow, by our tests, and can be under half the real one."]}, "run_times": {"this_property": ["Drawing of randomly displaced supercells: 1 s on 4 vCPUs (AMD EPYC).", "r²SCAN+rVV10 single point, 104 runs: from 8 s (56 atoms, 2 k-points) to 38 s (70 atoms, 9 k-points) on 16 vCPUs (AMD EPYC), summing to 32 min.", "r²SCAN DFPT permittivity and Born charges with their ground state (14 atoms, 5×5×5 k-mesh, further k-points of its own for the field's response): 73 s on 16 vCPUs (AMD EPYC).", "phono3py and FourPhonon, phonon Boltzmann transport with three-phonon scattering and randomly sampled four-phonon processes, after a fit of force constants to given forces (14 atoms, 686 three-phonon q-points): 4.6 min on 16 vCPUs (Intel Xeon).", "Together these used 10 vCPU-hours."]}}